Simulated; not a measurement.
{"formula": "LaMn6Ge6", "space_group": "Amm2", "property": "relaxed structure and formation energy", "method": {"name": "r²SCAN", "program": "dft", "known_error": "On magnetic metals in our tests, it missed measured formation enthalpies by 0.08 eV per atom and volumes by 2% on average. Its competing phases and elements may have used any of our builds. Put on one zero, their energies agreed within 0.13 meV per atom in nine of ten, but about one magnetic run in fifty ended in another state."}, "notes": ["A learned potential took the relaxation's first steps, and DFT finished it. No distortion of lower symmetry was looked for, except any that an order of spins or orbitals brings, so the crystal may be unstable against one.", "The hull is built from a list of measured and predicted phases of these elements, in the same method. Most of those were relaxed by a learned potential and then loosely by DFT, which in a few left the potential's cell as it was.", "In our tests the cohesive energies of 22 transition metals missed by 0.4 eV per atom on average, and a compound carries its elements' errors in proportion.", "The states at the Fermi level are averaged over about 0.1 eV.", "A label such as Mn1 counts that element's sites, in the structure's order.", "The formation energy is relative to double hcp La, antiferromagnetic δ-Mn (lower in r²SCAN than its usual form) and diamond Ge.", "r²SCAN can give a metal moments that are too large, or that the real one lacks, and can choose the wrong order.", "r²SCAN's large moments on Mn made several metals' volumes over 5% too large in our tests."], "caution": "Some of these results are doubtful; see the notes after them.", "values": {"formation_energy_eV_per_atom": -0.244, "energy_above_hull_meV_per_atom": 102, "cohesive_energy_eV_per_atom": 3.83, "band_gap_eV": 0.0, "states_at_fermi_level_per_eV_per_atom": 0.35, "unenhanced_sommerfeld_coefficient_mJ_per_K2_per_mol_of_atoms": 0.83, "density_g_per_cm3": 6.95, "volume_Å3_per_atom": 16.61, "magnetic_order": "antiferromagnetic", "kind_of_order_is_decided_in_this_method": true, "net_moment_μB_per_formula_unit": 0.0, "dimensions_of_bonding": 3, "is_polar": false, "nearest_neighbours_Å": {"Ge–Ge": 2.44, "Mn–Ge": 2.56, "La–Ge": 2.88}, "neighbours": {"La": "8 Ge at 2.88 to 3.22 Å and 12 Mn (8 at 3.44 and 4 at 3.50 Å)", "Mn1 and Mn2": "6 Ge at 2.56 to 2.91 Å, 4 Mn at 2.74 to 2.77 Å and 2 La at 3.44 to 3.50 Å", "Ge1": "6 Mn (4 at 2.61 and 2 at 2.65 Å), 1 Ge at 3.12 Å and 3 La (2 at 3.18 and 1 at 3.19 Å)", "Ge2": "6 Mn (4 at 2.62 and 2 at 2.65 Å), 3 Ge (1 at 3.12 and 2 at 3.22 Å) and 3 La (2 at 3.17 and 1 at 3.22 Å)", "Ge3 and Ge4": "6 Mn at 2.56 to 2.58 Å", "Ge5": "1 Ge at 2.44 Å, 6 Mn (2 at 2.84, 2 at 2.86 and 2 at 2.91 Å) and 1 La at 2.88 Å"}, "lowest_mixture_of_other_formulas": [{"formula": "Mn5Ge3", "space_group": "P6_3/mcm", "share_of_atoms": 0.492, "formation_energy_eV_per_atom": -0.193, "structure_is_from": "the Materials Project"}, {"formula": "LaMn2Ge2", "space_group": "I4/mmm", "share_of_atoms": 0.385, "formation_energy_eV_per_atom": -0.653, "structure_is_from": "the Materials Project"}, {"formula": "Ge", "share_of_atoms": 0.123}], "energy_above_that_mixture_meV_per_atom": 102}, "structure": {"cell": {"a": 8.202, "b": 5.526, "c": 9.531}, "sites": [["La", "2a", 0, 0, 0], ["Mn", "4c", 0.2612, 0, 0.4984], ["Mn", "8f", 0.2511, 0.25, 0.2497], ["Ge", "2a", 0, 0, 0.335], ["Ge", "2a", 0, 0, 0.6622], ["Ge", "2b", 0.5, 0, 0.3217], ["Ge", "2b", 0.5, 0, 0.6739], ["Ge", "4c", 0.3512, 0, 0.0041]], "relaxed_in": "r²SCAN", "before_relaxation": {"source": "a calculated one, made by putting other elements into a structure from the Materials Project or the Crystallography Open Database and relaxing it with the learned potential PET-OMat", "space_group": "P6/mmm", "cell": {"a": 5.246, "c": 8.215}, "sites": [["La", "1a", 0, 0, 0], ["Mn", "6i", 0.5, 0, 0.2534], ["Ge", "2c", "1/3", "2/3", 0], ["Ge", "2d", "1/3", "2/3", 0.5], ["Ge", "2e", 0, 0, 0.3492]]}}, "notes_on_the_results": {"notes": ["The crystal's structure is within 0.1 Å of space group Cmmm.", "The crystal's relaxation began in space group P6/mmm with 13 atoms in the primitive cell, and didn't keep that symmetry.", "Another structure of this formula, one from Alexandria in space group Immm, lies 1 meV per atom below the crystal, which counts as a tie, and has nearly the same volume.", "Against the structure on which the magnetic orders were first compared, the lowest one's relaxation strains the crystal by up to 2.2% and shifts atoms by up to 0.11 Å."]}, "run_times": {"relaxation_and_ground_state": ["The learned potential PET-OMat, first guess at the structure, which DFT may not use (13 atoms): 10 s on 4 vCPUs (AMD EPYC).", "r²SCAN single point, 10 runs (spin-polarised): from 11 s (13 atoms, 294 k-points, light settings) to 72 s (26 atoms, 120 k-points, light settings) on 4 vCPUs, summing to 5.2 min.", "r²SCAN single point, 5 runs (spin-polarised): from 8 s (26 atoms, 147 k-points, light settings) to 26 s (26 atoms, 144 k-points, light settings) on 16 vCPUs, summing to 86 s.", "r²SCAN single point, 3 runs (26 atoms, spin-polarised): from 3 s (147 k-points, light settings) to 6 s (300 k-points) on one H100 GPU, summing to 13 s.", "r²SCAN relaxation, 4 runs (spin-polarised): from 50 s (13 atoms, 245 k-points, 2 steps) to 4.5 min (26 atoms, 90 k-points, 8 steps) on 4 vCPUs, summing to 8.4 min.", "r²SCAN single point with band energies (26 atoms, 300 k-points, bands at 116 k-points, spin-polarised): 2.6 min on 16 vCPUs (AMD EPYC).", "Together these used 2.0 vCPU-hours and 13 s of an H100."]}}